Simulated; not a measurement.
{"formula": "SrCa(CO3)2", "space_group": "Pmc2_1", "property": "point defect", "of": {"defect": "Sr on Ca's site"}, "method": {"name": "r²SCAN supercell at one k-point, searched from several starting structures in PBEsol, corrected for its size, and set against HSE06's band edges", "program": "VASP 6.6.1, with our DFT code for the band edges and the permittivity, and pydefect 0.10.1 for the correction", "known_error": "This sort of defect wasn't checked systematically, but donors' levels deeper than 0.1 eV were 0.4 eV from measured ones on average, and anion vacancies' 0.6 eV; formation energies were 0.5 eV off for Schottky and Frenkel pairs, nearly all in halides, and a like calculation of neutral oxygen vacancies was 0.8 eV off."}, "notes": ["Charges from +2 to −4 were calculated, in a supercell of 80 atoms whose images lie 10.5 Å apart. There, at one mean-value k-point, away from Γ, VASP relaxed 24 defect structures with PBEsol, and then, with r²SCAN, the best at each charge that the defect held. A relaxation stops, often at its first step in the second functional, once it is predicted to gain under 4 meV more in the first or 8 meV in the second, and that gain is counted. One that runs out of steps may have up to 50 meV left. The size correction (after Kumagai and Oba) uses a static permittivity of 6.3 to 9.4 by axis.", "O₂ is taken as no richer than at 1000 K and 1 bar, and all else is at 0 K.", "The remaining notes are on the crystal's structure and ground state.", "The gap in r²SCAN is typically 20 to 30% too narrow, by our tests."], "values": {"host_band_gap_eV": 6.79, "stable_charges": [0], "further_charges_may_be_stable": true, "transition_levels": [], "formation_energy_with_fermi_level_at_valence_band_top_eV": {"0": 0.18}, "formation_energy_with_fermi_level_in_mid_gap_eV": 0.18, "growth_for_these_energies": {"favours_the_defect": "most", "chemical_potentials_from_elements_at_0_K_eV": {"Sr": -5.49, "Ca": -5.34}, "in_equilibrium_with": ["solid CaCO₃ from the Materials Project", "solid SrCO₃ from the Materials Project"]}}, "structure": {"cell": {"a": 5.246, "b": 6.393, "c": 7.343}, "sites": [["Sr", "2a", 0, 0.1115, 0], ["Ca", "2b", 0.5, 0.4823, 0.2947], ["C", "2a", 0, 0.4139, 0.5835], ["C", "2b", 0.5, 0.0383, 0.3222], ["O", "2a", 0, 0.2436, 0.6702], ["O", "2b", 0.5, 0.1504, 0.881], ["O", "4c", 0.211, 0.4923, 0.041], ["O", "4c", 0.2884, 0.1372, 0.2967]], "relaxed_in": "r²SCAN", "starting_structure": "a calculated one from the Materials Project"}, "ground_state": {"method": "r²SCAN", "program": "our DFT code", "energy_above_hull_meV_per_atom": 3, "magnetic_order": "none"}, "notes_on_the_results": {"notes": ["Aligned by the mean electrostatic potential, HSE06's valence-band top lies 0.88 eV below r²SCAN's, and its conduction-band bottom 0.43 eV above r²SCAN's, whose gap is 5.48 eV with the supercell's settings. Unless it is said below, a deep level stays put while those edges move, so its depth changes by that edge's shift.", "At a charge of 0, it has 9 O at 2.51 to 2.88 Å and 3 C at 3.01 Å, where Ca had 7 O at 2.37 to 2.47 Å and 3 C at 2.85 to 3.12 Å. At a charge of −2, it has 9 O at 2.48 to 2.93 Å and 2 C at 2.97 to 3.00 Å, where Ca had 7 O at 2.37 to 2.47 Å and 2 C at 2.85 to 3.12 Å. At a charge of −4, it has 8 O at 2.43 to 2.86 Å and 1 C at 2.95 Å, where Ca had 7 O at 2.37 to 2.47 Å and 1 C at 2.85 Å. At a charge of +1 the defect has the localised hole. 42% of its orbital is on one O, with 53% in all on two more O nearby. The first O's bond to C, of 1.29 Å, shortens by 0.02 Å, its bond to Ca, of 2.48 Å, lengthens by 0.36 Å, and its 2 bonds to Sr, of 2.65 to 2.69 Å, lengthen by between 0.04 and 0.20 Å.", "These energies put the crystal 3 meV per atom above its competing phases of other formulas, which is within the functional's error, so it is taken as level with them, which narrows the chemical potentials' range or fixes them.", "The following capture's numbers are only for information, and aren't settled, since the energy of one of its two charges isn't. At a charge of −2 the defect can capture a hole from the valence-band top, which frees 5.35 eV. The atoms then move, by 2.5 amu^½ Å in mass-weighted distance, and give 1.51 eV to phonons, so the emission peaks at 3.85 eV. Of that relaxation, 0.09 eV is the correction for the cell's size, mostly for the ions' polarisation beyond it. The motion and its forces are only those within the cell. By the forces that set off that motion, the phonons' mean energy is 99 meV, and so the Huang–Rhys factor is 15. That makes the band 0.91 eV wide at half its height in the cold, and 0.93 eV at 300 K. The two states' parabolas cross 2.5 eV up, which is the classical barrier to capture without light. Any error in HSE06's gap passes into these energies. This capture is at the level (−1/−2), 5.35 eV above the valence-band top and 1.43 eV below the conduction-band bottom. That isn't among the levels above, since the state at a charge of −1 misses being stable by 0.20 eV where it comes nearest. In that state, with one unpaired electron and 50% of the atoms' spin on one C, it has 9 O at 2.49 to 2.92 Å and 3 C at 2.99 to 3.04 Å, where Ca had 7 O at 2.37 to 2.47 Å and 3 C at 2.85 to 3.12 Å.", "At a charge of −2, but for the move of the conduction-band bottom to HSE06's, electrons are bound hardly more deeply than in the perfect crystal, if at all, and may lie on the host. So that charge isn't counted. At a charge of −4, but for the move of the conduction-band bottom to HSE06's, electrons are bound hardly more deeply than in the perfect crystal, if at all, and may lie on the host. So that charge isn't counted. A hole traps itself beside it by 1.00 eV, and in the perfect crystal by 0.97 eV, so the defect hardly binds it, and the energy and levels at a charge of +1 aren't counted. Whether a charge more negative than 0 is stable isn't known, since that turns on an energy that this method can't give.", "These numbers aren't settled, and are only for information. With the Fermi level at the valence-band top, the formation energy came out at −0.83 eV at a charge of +1, 5.93 eV at −1, 11.28 eV at −2, 17.40 eV at −3 and 23.51 eV at −4. A localised carrier's energy is from an orbital of the distorted cell without it, and moves with its band edge from r²SCAN to HSE06. Counted from the valence-band top, the runs put the level (+1/0) at 1.00 eV, the level (0/−2) at 5.55 eV and the level (−2/−4) at 6.12 eV.", "An electron that might trap itself beside it wasn't sought. This Sr has its usual valence at a charge of 0, so at −2 and −4 the last electrons may be trapped on the host's atoms beside it. Only the nearest neighbours are listed, so longer bonds may be left out. HSE06 often makes so wide a gap too narrow, by a few tenths of an eV or, in the widest, by over 2 eV, so levels may lie further from one edge or both than is given, and one just inside the true gap may be missed. The edges' error also passes into the formation energies of charged states, and of those with a shallow or localised carrier."]}, "run_times": {"this_property": ["Our DFT code, r²SCAN single point (20 atoms, 54 k-points): 20 s on 4 vCPUs (AMD EPYC).", "Our DFT code, HSE06 single point with band energies (20 atoms, 24 k-points, bands at 2 k-points): 55 s on 16 vCPUs (AMD EPYC).", "Our DFT code, r²SCAN single point with band energies (20 atoms, 72 k-points, bands at 4 k-points): 20 s on 4 vCPUs (AMD EPYC).", "Our DFT code, r²SCAN DFPT Γ-point phonons, permittivity and Born charges with their ground state (20 atoms, 54 k-points, further k-points of its own for the field's response): 51 s on 16 vCPUs (AMD EPYC).", "pydefect, finite-size charge corrections, 34 runs: 2 to 4 s each on 4 vCPUs, summing to 94 s.", "Its runs, timed or not, include those on the perfect crystal, and any on an element, but not those behind its hull of competing phases."]}}